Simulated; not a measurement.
{"formula": "Fe2P", "space_group": "Amm2", "property": "relaxed structure and ground state", "method": {"name": "PBE0", "program": "dft", "in_general": "The crystal is relaxed with density functional theory in a plane-wave PAW code, using PBE0, a hybrid functional with a quarter of exact exchange, with spin. DFT starts from a learned potential's guess (PET-MAD or PET-OMat) where that lies near the starting structure, and from the starting structure too where the guess goes far. A few collinear magnetic orders are tried wherever a moment survives, and the relaxation keeps the starting symmetry unless such an order lowers it. All this is at 0 K, for perfectly ordered crystals, without zero-point energy, spin–orbit coupling, a Hubbard U or long-range dispersion forces. Here r²SCAN relaxes each crystal first and searches its magnetic orders. PBE0 then relaxes it again on a coarser k-mesh, and its energy is corrected to the usual mesh by the change that r²SCAN shows between the two. In HSE06, where we tested it, that leaves an error of about 2 meV per atom in an insulator, and up to 20 in a metal. Where both functionals give a crystal no moments and a gap of over 0.15 eV, and r²SCAN shows that the coarser mesh displaces its structure, that is corrected in the same way.", "caveats": ["In a magnetic alloy or element, PBE0 has several states of the d orbitals, and one of lower symmetry may lie below this one. In our tests in HSE06 one did in four of eight such metals, by 0.04 to 0.21 eV per atom. Opposed spins can themselves lower the symmetry and reach such a state, so the difference between the two orders may be off by as much."]}, "notes": ["In a magnetic alloy or element, PBE0 has several states of the d orbitals, and one of lower symmetry may lie below this one. In our tests in HSE06 one did in four of eight such metals, by 0.04 to 0.21 eV per atom. Opposed spins can themselves lower the symmetry and reach such a state, so the difference between the two orders may be off by as much.", "PBE0 began from r²SCAN's result, and ran on a coarser k-mesh. Its energy is corrected to the usual mesh by the change that r²SCAN shows between the two, which in a metal leaves it uncertain by 5 to 20 meV per atom."], "structure": {"cell": {"a": 3.395, "b": 10.842, "c": 6.177}, "sites": [["Fe", "2a", 0, 0, 0], ["Fe", "2b", 0.5, 0, 0.3216], ["Fe", "4d", 0, 0.1918, 0.3538], ["Fe", "4e", 0.5, 0.1341, 0.7085], ["P", "2a", 0, 0, 0.5948], ["P", "4e", 0.5, 0.169, 0.0733]], "relaxed_in": "PBE0", "starting_structure": "a measured one from the Crystallography Open Database", "before_relaxation": {"space_group": "P-62m", "cell": {"a": 5.868, "c": 3.458}, "sites": [["Fe", "3f", 0.404, 0, 0], ["Fe", "3g", 0.745, 0, 0.5], ["P", "1a", 0, 0, 0], ["P", "2d", "1/3", "2/3", 0.5]]}}, "values": {"volume_Å3_per_atom": 12.63, "density_g_per_cm3": 6.25, "formation_energy_eV_per_atom": -0.266, "band_gap_eV": 0.0, "magnetic_order": "antiferromagnetic", "net_spin_moment_μB_per_formula_unit": 0.0, "largest_atomic_spin_moment_μB": 3.07}, "measured": ["Measured at 295 K, in space group P-62m: a = 5.868 Å and c = 3.458 Å (Fujii et al., Journal of the Physical Society of Japan, 1979; COD 9012615). The relaxed volume is 10.2% larger. The relaxed crystal is less symmetric than the measured one: its cell's shape differs by strains of up to 5.1%, and its atoms are displaced by up to 0.16 Å."], "notes_on_the_results": {"notes": ["Relaxed Fe₂P: space group Amm2, 9 atoms in the primitive cell, 12.63 Å³ per atom, 6.25 g/cm³", "The crystal began in space group P-62m with 9 atoms in the primitive cell, and lost some of that symmetry.", "Neighbours: Fe1 has 5 P (1 at 2.50 and 4 at 2.54 Å) and 8 Fe (2 at 2.61, 4 at 2.87 and 2 at 3.02 Å). Fe2 has 4 P at 2.39 Å and 8 Fe (2 at 2.61, 4 at 2.69 and 2 at 2.80 Å) [FeP₄ tetrahedron, angles 90 to 117°]. Fe3 has 5 P (2 at 2.44, 1 at 2.56 and 2 at 2.65 Å) and 7 Fe (4 at 2.69, 2 at 2.84 and 1 at 3.02 Å). Fe4 has 4 P (1 at 2.28, 1 at 2.29 and 2 at 2.34 Å) and 8 Fe at 2.69 to 2.91 Å [FeP₄ tetrahedron, angles 93 to 118°]. P1 has 9 Fe at 2.34 to 2.56 Å. P2 has 9 Fe at 2.28 to 2.65 Å.", "Formation energy: −0.266 eV per atom, from ferromagnetic bcc Fe (space group Im-3m) and black P (space group Cmce; measured enthalpies usually start from red P or else from white P, which lies higher).", "Magnetism: antiferromagnetic, with no net moment. Spins are parallel out to 2.69 Å, and opposed in all of the Fe2–Fe4 pairs at 2.80 Å and in all of the Fe3–Fe4 pairs at 2.84 Å. The moments within atomic spheres, whose radii are about 0.4 of each atom's shortest bond and so grow with it, are Fe1 ±3.06, Fe3 ±3.07, Fe2 ±2.90, Fe4 ±2.74, P1 ±0.04 μB. r²SCAN searched the magnetic orders from 15 collinear starts, and its best with opposed spins was then relaxed in PBE0, as were parallel spins. In PBE0 it lies 189 meV per Fe below them, give or take 30 on these k-meshes. In r²SCAN itself, the best order with opposed spins lies 35 meV per Fe above parallel spins.", "r²SCAN had relaxed the crystal to 10.95 Å³ per atom.", "Band gap (PBE0): none, so it is a metal. The run keeps the crystal's symmetry, so it would miss a gap that needs orbitals or charges to order."]}, "run_times": {"this_calculation": ["r²SCAN single point, 17 runs: from 10 s (9 atoms, 360 k-points, light settings) to 51 s (9 atoms, 1,500 k-points, spin-polarised) on 4 vCPUs, summing to 7.2 min.", "r²SCAN single point, 3 runs (18 atoms, spin-polarised): from 7 s (180 k-points, light settings) to 23 s (396 k-points) on 16 vCPUs (AMD EPYC), summing to 45 s.", "r²SCAN single point (18 atoms, 750 k-points, spin-polarised): 4 s on one H100 GPU.", "r²SCAN relaxation, 3 runs (9 atoms, spin-polarised): from 46 s (396 k-points, 10 steps) to 83 s (396 k-points, 8 steps) on 4 vCPUs (Intel Xeon), summing to 3.0 min.", "r²SCAN relaxation, 2 runs (18 atoms, spin-polarised): 44 s (210 k-points, 7 steps) and 2.0 min (294 k-points, 11 steps) on 16 vCPUs (AMD EPYC).", "r²SCAN single point, 2 runs (spin-polarised, light settings): 96 s (18 atoms, 180 k-points) and 3.0 min (9 atoms, 360 k-points) on 4 vCPUs.", "r²SCAN single point, 2 runs (18 atoms, 180 k-points, spin-polarised, light settings): 2.0 to 3.2 min each on 16 vCPUs (Intel Xeon).", "PBE0 single point, 2 runs (9 atoms, 288 k-points, spin-polarised): 7.8 to 11 min each on 16 vCPUs (Intel Xeon).", "PBE0 single point, 2 runs (18 atoms, 144 k-points, spin-polarised): 33 to 59 min each on 32 vCPUs.", "PBE0 relaxation, 2 runs (18 atoms, spin-polarised): 33 min (64 k-points, 4 steps) and 4.6 h (144 k-points, 14 steps) on 32 vCPUs (Intel Xeon).", "PBE0 relaxation (9 atoms, 288 k-points, spin-polarised, 6 steps): 17 min on 16 vCPUs (Intel Xeon).", "Together these used 226 vCPU-hours and 4 s of an H100."]}}